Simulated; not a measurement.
{"formula": "Ba2Pt4Ga3Bi", "space_group": "P-4m2", "property": "optical response and colour of a metal", "method": {"name": "r²SCAN", "program": "dft", "known_error": "In our tests on 21 metals, its reflectance near 633 nm missed the measured one by 4 percentage points in the median, but by 19 to 28 in copper, TiN and AuAl₂, and in an earlier test by 38 in VN."}, "notes": ["The spectrum is that of independent particles, without local fields or spin–orbit coupling. The free electrons' damping isn't calculated, but taken as 0.1 eV. The transitions between bands are smeared by 0.1 eV, and their lifetimes, which would smooth peaks and dips, are left out.", "A reflectance is a flat surface's at normal incidence, and the colour is that of its mirror reflection in daylight. They and ε are means over polarisations. The film is free-standing and has that mean ε, and the sunlight is AM1.5G. The sphere is far smaller than the wavelength, and a value for a range is a mean over photon energy.", "The lowest plasmon is taken as the first energy at which ε₁ rises through zero with an ε₂ under 2, or under 5 if that zero is sharp. The strongest peak of energy loss can lie far higher. Over 8 eV ε₁ often grazes zero, so the plasmon can be many eV wide, and another zero could have counted. Its energy hasn't been tested against measurement."], "values": {"unscreened_plasma_energy_of_free_electrons_eV": 3.97, "least_unscreened_plasma_energy_over_polarisations_eV": 2.04, "polarisation_of_plasmon_and_onset": "across c", "lowest_plasmon_eV": 11.76, "interband_onset_eV": null, "reflectance_percent": {"450 nm": 46, "550 nm": 61, "633 nm": 69, "650 nm": 69}, "permittivity_at_633_nm": {"ε1": -12, "ε2": 16}, "interband_ε2": {"0.5 eV": 71, "0.75 eV": 48, "1 eV": 33, "1.25 eV": 28, "1.5 eV": 25, "2 eV": 15, "3 eV": 7.5, "5 eV": 7.4}, "plasmonic_quality_−ε1/ε2_at_633_nm": 0.74, "colour_CIELAB": {"L*": 83, "a*": -2, "b*": 14, "C*": 14}, "sunlight_absorbed_by_an_opaque_piece_percent": 37, "daylight_through_a_10_nm_film_percent": 32, "width_of_hyperbolic_range_eV": 0.0, "absorption_of_a_small_sphere_in_water_um2_per_um3": {"400 to 700 nm": 26, "700 to 1350 nm": 4.8}, "mean_interband_ε2_from_800_to_2500_nm": 38}, "structure": {"cell": {"a": 4.623, "c": 10.416}, "sites": [["Ba", "2g", 0, 0.5, 0.2383], ["Pt", "1a", 0, 0, 0], ["Pt", "1b", 0.5, 0.5, 0], ["Pt", "2g", 0, 0.5, 0.6426], ["Ga", "1c", 0.5, 0.5, 0.5], ["Ga", "2g", 0, 0.5, 0.8879], ["Bi", "1d", 0, 0, 0.5]], "relaxed_in": "r²SCAN", "starting_structure": "a calculated one from the Alexandria database"}, "ground_state": {"method": "r²SCAN", "program": "dft", "energy_above_hull_meV_per_atom": 89, "magnetic_order": "none"}, "notes_on_the_results": {"notes": ["The free electrons' plasma energy is 3.97 eV (4.6 across c and 2.0 along c). The plasmon is given for light polarised across c, where the crystal conducts best. That polarisation's ε₁ first rises through zero at 4.01 eV, but with an ε₂ of 5.8 that is too damped to count as a plasmon. The lowest zero that is sharp, or has little loss, is the plasmon at 11.76 eV.", "For light polarised across c, the ε₂ of the transitions between bands is already over 1 at 0.3 eV, the lowest energy that is looked at, so no onset is given. A clear window, in which it stays under 1 just above the plasmon, is looked for only where the plasmon lies under 5 eV.", "At 633 nm, depending on the polarisation, it reflects 70% across c and 66% along c, a contrast of 4 points.", "The absorption of a small sphere of it in water has no strong, clear peak between 0.5 and 5 eV, but rises to 55 μm² per μm³ by 5 eV. The sphere's plasmon needs ε₁ near −3.5 and a small ε₂.", "From 0.3 eV, the lowest energy that is looked at, to 1.48 eV, ε₁ is negative for one polarisation and positive for another, and that is the widest of several such stretches. But to count as hyperbolic it has to be larger in size than ε₂ in both, and no such range is 0.05 eV wide. Within that stretch it comes nearest at 0.92 eV, where ε is −31 + 36i across c and 15 + 37i along c."]}, "run_times": {"this_property": ["r²SCAN single point with independent-particle optics (10 atoms, 294 k-points, 147-point k-mesh for the optics, 169 bands, k·p interpolation between the k-points): 1.7 min on 4 vCPUs (AMD EPYC)."]}}